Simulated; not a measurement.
{"series": "Ions by the loss of O from MoO2(NH2)ₙ, in the gas", "what_changes": "the number of NH2 ligands, n", "about": "These values are gathered from the members' own records, and the series may have further members that aren't given here. A pair of members is compared in the methods that have both. The methods disagree on it if two put it in opposite orders, each by more than any stated margin, and it's otherwise too close to tell if one is within that margin. Signs are counted likewise. A percentage is null where the mean size is within the margin. Agreement between methods doesn't show that they're right.", "quantities": [{"quantity": "the threshold at 0 K of dissociative attachment, with the electron on what is lost, in eV", "methods_and_checks": ["A threshold is the least energy that an electron has to bring for the parts at rest, with no barrier or resonance calculated, and a negative one means that the step gives out energy. Single points in PySCF, in a triple-zeta basis with diffuse functions (quadruple zeta for CCSD(T)), on ωB97X-D3(BJ) structures, with a shared spin–orbit shift and, unless the value is vertical, zero-point energy. A member may never have been made. Each ion has the lowest form that any start reached. Other isomers weren't searched for, and may lie lower. Thresholds of attachment aren't checked against measurements."], "members": [{"member": "e⁻ + MoO2 → MoO + O⁻", "note": "CCSD(T) is unsure, since its triples move it by 0.61 eV for this value.", "ωB97M-V": 4.78, "PBE0-D3(BJ)": 4.79, "r²SCAN-D4": 5.06, "B2GP-PLYP-D3(BJ)": 5.27, "CCSD(T)": 5.08}, {"member": "e⁻ + MoO2(NH2) → MoO(NH2) + O⁻", "ωB97M-V": 4.96, "PBE0-D3(BJ)": 5.01, "r²SCAN-D4": 5.3, "B2GP-PLYP-D3(BJ)": 5.43, "CCSD(T)": 5.29}, {"member": "e⁻ + MoO2(NH2)2 → MoO(NH2)2 + O⁻", "note": "The methods disagree on the spin of MoO(NH2)2: the triplet is lower in PBE0-D3(BJ) and r²SCAN-D4, by up to 0.11 eV. The relaxed MoO(NH2)2 is taken as the singlet in every method.", "ωB97M-V": 4.98, "PBE0-D3(BJ)": 5.31, "r²SCAN-D4": 5.63, "B2GP-PLYP-D3(BJ)": 5.56, "CCSD(T)": 5.33}], "agreement": {"margin": 0.05, "all methods": {"on_each_member's_sign": {"agree": 3, "disagree": 0}, "on_each_pair's_order": {"agree": 2, "disagree": 0, "too_close_to_tell": 1}}, "PBE0-D3(BJ) against ωB97M-V": {"on_each_member's_sign": {"agree": 3, "disagree": 0}, "on_each_pair's_order": {"agree": 2, "disagree": 0, "too_close_to_tell": 1}, "mean_difference": 0.13, "mean_absolute_difference_as_percent_of_the_mean_size": 2.6, "mean_absolute_difference_in_changes_between_members_as_percent_of_their_mean_size": 160.0}, "r²SCAN-D4 against ωB97M-V": {"on_each_member's_sign": {"agree": 3, "disagree": 0}, "on_each_pair's_order": {"agree": 2, "disagree": 0, "too_close_to_tell": 1}, "mean_difference": 0.423, "mean_absolute_difference_as_percent_of_the_mean_size": 8.6, "mean_absolute_difference_in_changes_between_members_as_percent_of_their_mean_size": 185.0}, "B2GP-PLYP-D3(BJ) against ωB97M-V": {"on_each_member's_sign": {"agree": 3, "disagree": 0}, "on_each_pair's_order": {"agree": 2, "disagree": 0, "too_close_to_tell": 1}, "mean_difference": 0.513, "mean_absolute_difference_as_percent_of_the_mean_size": 10.5, "mean_absolute_difference_in_changes_between_members_as_percent_of_their_mean_size": 55.0}, "CCSD(T) against ωB97M-V": {"on_each_member's_sign": {"agree": 3, "disagree": 0}, "on_each_pair's_order": {"agree": 2, "disagree": 0, "too_close_to_tell": 1}, "mean_difference": 0.327, "mean_absolute_difference_as_percent_of_the_mean_size": 6.7, "mean_absolute_difference_in_changes_between_members_as_percent_of_their_mean_size": 25.0}}}, {"quantity": "the threshold at 0 K of dissociative ionisation, in eV", "methods_and_checks": ["A threshold is the least energy that an electron has to bring for the parts at rest, with no barrier or resonance calculated, and a negative one means that the step gives out energy. Single points in PySCF, in a triple-zeta basis with diffuse functions (quadruple zeta for CCSD(T)), on ωB97X-D3(BJ) structures, with a shared spin–orbit shift and, unless the value is vertical, zero-point energy. A member may never have been made. Each ion has the lowest form that any start reached. Other isomers weren't searched for, and may lie lower. The check that follows covers only the members that are marked as within it. On 16 measured thresholds of dissociative ionisation (of halomethanes, three hydrides and three carbonyls), ωB97M-V is off by a mean of 0.25 eV (2.1%), which passes the limit of 3% that was set beforehand, as do its trends."], "members": [{"member": "e⁻ + MoO2 → MoO⁺ + O + 2 e⁻", "note": "The methods disagree on the spin of MoO⁺: the doublet is lower in ωB97M-V, by up to 0.10 eV. The relaxed MoO⁺ is taken as the quartet in every method. CCSD(T) is unsure, since its triples move it by 0.70 eV for this value.", "ωB97M-V": 13.79, "PBE0-D3(BJ)": 13.79, "r²SCAN-D4": 14.23, "B2GP-PLYP-D3(BJ)": 14.04, "CCSD(T)": 13.89}, {"member": "e⁻ + MoO2(NH2) → MoO(NH2)⁺ + O + 2 e⁻", "note": "ωB97M-V is 0.38 eV from CCSD(T) for this value, so the main value is unsure. CCSD(T) is unsure, since its triples move it by 0.63 eV for this value.", "ωB97M-V": 13.97, "PBE0-D3(BJ)": 14.02, "r²SCAN-D4": 14.51, "B2GP-PLYP-D3(BJ)": 14.33, "CCSD(T)": 14.35}, {"member": "e⁻ + MoO2(NH2)2 → MoO(NH2)2⁺ + O + 2 e⁻", "ωB97M-V": 13.58, "PBE0-D3(BJ)": 13.54, "r²SCAN-D4": 13.83, "B2GP-PLYP-D3(BJ)": 13.84, "CCSD(T)": 13.74}], "agreement": {"margin": 0.05, "all methods": {"on_each_member's_sign": {"agree": 3, "disagree": 0}, "on_each_pair's_order": {"agree": 3, "disagree": 0}}, "PBE0-D3(BJ) against ωB97M-V": {"on_each_member's_sign": {"agree": 3, "disagree": 0}, "on_each_pair's_order": {"agree": 3, "disagree": 0}, "mean_difference": 0.00333, "mean_absolute_difference_as_percent_of_the_mean_size": 0.2, "mean_absolute_difference_in_changes_between_members_as_percent_of_their_mean_size": 23.1}, "r²SCAN-D4 against ωB97M-V": {"on_each_member's_sign": {"agree": 3, "disagree": 0}, "on_each_pair's_order": {"agree": 3, "disagree": 0}, "mean_difference": 0.41, "mean_absolute_difference_as_percent_of_the_mean_size": 3.0, "mean_absolute_difference_in_changes_between_members_as_percent_of_their_mean_size": 74.4}, "B2GP-PLYP-D3(BJ) against ωB97M-V": {"on_each_member's_sign": {"agree": 3, "disagree": 0}, "on_each_pair's_order": {"agree": 3, "disagree": 0}, "mean_difference": 0.29, "mean_absolute_difference_as_percent_of_the_mean_size": 2.1, "mean_absolute_difference_in_changes_between_members_as_percent_of_their_mean_size": 28.2}, "CCSD(T) against ωB97M-V": {"on_each_member's_sign": {"agree": 3, "disagree": 0}, "on_each_pair's_order": {"agree": 3, "disagree": 0}, "mean_difference": 0.213, "mean_absolute_difference_as_percent_of_the_mean_size": 1.5, "mean_absolute_difference_in_changes_between_members_as_percent_of_their_mean_size": 71.8}}}, {"quantity": "the threshold at 0 K of dissociative attachment, with the electron on what remains, in eV", "methods_and_checks": ["A threshold is the least energy that an electron has to bring for the parts at rest, with no barrier or resonance calculated, and a negative one means that the step gives out energy. Single points in PySCF, in a triple-zeta basis with diffuse functions (quadruple zeta for CCSD(T)), on ωB97X-D3(BJ) structures, with a shared spin–orbit shift and, unless the value is vertical, zero-point energy. A member may never have been made. Each ion has the lowest form that any start reached. Other isomers weren't searched for, and may lie lower. Thresholds of attachment aren't checked against measurements."], "members": [{"member": "e⁻ + MoO2 → MoO⁻ + O", "note": "The methods disagree on the spin of MoO⁻: the sextet is lower in PBE0-D3(BJ) and r²SCAN-D4, by up to 0.23 eV. The relaxed MoO⁻ is taken as the quartet in every method.", "ωB97M-V": 5.07, "PBE0-D3(BJ)": 5.24, "r²SCAN-D4": 5.67, "B2GP-PLYP-D3(BJ)": 5.59, "CCSD(T)": 5.24}, {"member": "e⁻ + MoO2(NH2) → MoO(NH2)⁻ + O", "note": "In the reference determinant of B2GP-PLYP-D3(BJ), MoO(NH2)⁻ is a mixture of spins (⟨S²⟩ is 2.26, against 2.00 for a pure triplet), which makes B2GP-PLYP-D3(BJ) less sure.", "ωB97M-V": 5.49, "PBE0-D3(BJ)": 5.67, "r²SCAN-D4": 6.13, "B2GP-PLYP-D3(BJ)": 5.98, "CCSD(T)": 5.73}, {"member": "e⁻ + MoO2(NH2)2 → MoO(NH2)2⁻ + O", "note": "CCSD(T) is unsure, since its triples move it by 0.65 eV for this value.", "ωB97M-V": 5.54, "PBE0-D3(BJ)": 5.77, "r²SCAN-D4": 6.24, "B2GP-PLYP-D3(BJ)": 6.07, "CCSD(T)": 5.78}], "agreement": {"margin": 0.05, "all methods": {"on_each_member's_sign": {"agree": 3, "disagree": 0}, "on_each_pair's_order": {"agree": 2, "disagree": 0, "too_close_to_tell": 1}}, "PBE0-D3(BJ) against ωB97M-V": {"on_each_member's_sign": {"agree": 3, "disagree": 0}, "on_each_pair's_order": {"agree": 2, "disagree": 0, "too_close_to_tell": 1}, "mean_difference": 0.193, "mean_absolute_difference_as_percent_of_the_mean_size": 3.6, "mean_absolute_difference_in_changes_between_members_as_percent_of_their_mean_size": 12.8}, "r²SCAN-D4 against ωB97M-V": {"on_each_member's_sign": {"agree": 3, "disagree": 0}, "on_each_pair's_order": {"agree": 2, "disagree": 0, "too_close_to_tell": 1}, "mean_difference": 0.647, "mean_absolute_difference_as_percent_of_the_mean_size": 12.0, "mean_absolute_difference_in_changes_between_members_as_percent_of_their_mean_size": 21.3}, "B2GP-PLYP-D3(BJ) against ωB97M-V": {"on_each_member's_sign": {"agree": 3, "disagree": 0}, "on_each_pair's_order": {"agree": 2, "disagree": 0, "too_close_to_tell": 1}, "mean_difference": 0.513, "mean_absolute_difference_as_percent_of_the_mean_size": 9.6, "mean_absolute_difference_in_changes_between_members_as_percent_of_their_mean_size": 8.5}, "CCSD(T) against ωB97M-V": {"on_each_member's_sign": {"agree": 3, "disagree": 0}, "on_each_pair's_order": {"agree": 2, "disagree": 0, "too_close_to_tell": 1}, "mean_difference": 0.217, "mean_absolute_difference_as_percent_of_the_mean_size": 4.0, "mean_absolute_difference_in_changes_between_members_as_percent_of_their_mean_size": 14.9}}}]}